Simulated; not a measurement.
{"series": "Co(tmeda)Cl2* + SiCl3* → Co(tmeda)Cl* + SiCl4* (tmeda is tetramethylethylenediamine, C6H16N2), on the clean faces of conductors", "what_changes": "the face", "about": "These values are gathered from the members' own records, and the series may have further members that aren't given here. A pair of members is compared in the methods that have both. The methods disagree on it if two put it in opposite orders, each by more than any stated margin, and it's otherwise too close to tell if one is within that margin. Signs are counted likewise. A percentage is null where the mean size is within the margin. Agreement between methods doesn't show that they're right.", "quantities": [{"quantity": "the reaction's energy, in eV", "methods_and_checks": ["Plane-wave PAW DFT. rev-vdW-DF2 made the structures and vibrations, from starts that learned potentials proposed, and r²SCAN+rVV10, optB88-vdW and RPBE are single points on those structures. optB88-vdW is close kin to rev-vdW-DF2, so their agreement shows little, and RPBE has no dispersion, so it binds large fragments too weakly. A star marks what is adsorbed. Each fragment is alone in its cell on a clean face, where a film that grows is crowded and rough. Energies are electronic, with no zero-point energy unless they say so. Against 9 binding energies of H, O and small molecules on Ru, Rh and Ir, derived from measurements, the mean absolute error was 0.33 eV (29% of the mean size) in rev-vdW-DF2, 0.49 (43%) in r²SCAN+rVV10, 0.33 (29%) in optB88-vdW and 0.29 (25%) in RPBE. In rev-vdW-DF2, all of them were too strong. RPBE's error is mostly that of NH₃ and two alkanes, which it binds too weakly or not at all. In rev-vdW-DF2, 7 differences between them of over 0.2 eV (0.61 on average) were 25% off, and 100% had the right sign. So rev-vdW-DF2 missed our pass mark (0.2 eV and 25%, with differences under 50% off and 85% right in sign). Trends between faces are barely tested. No measured case had a halogen, a precursor or a large ligand, or was on Mo or a compound. In all 26 whole reactions that were checked against tabulated enthalpies (of metal halides, carbonyls and RuO₄), all four methods put the way from the gaseous precursor to the film too far uphill, by a mean 1.6 to 1.9 eV a molecule (47% to 57% of the mean size). Their spread doesn't show this error, and how it's shared among the steps is unknown."], "members": [{"member": "CoSi(100)", "note": "SiCl4* is taken as it lands from the gas, with no full bond from its Si to the slab. A form with one may be much lower, and may be the one in which it lands on another face. Co(tmeda)Cl2* has a moment, but r²SCAN+rVV10 would make the whole slab a magnet. So that method ran without spin, and its energy includes rev-vdW-DF2's change with spin, of -0.00 eV.", "rev-vdW-DF2": 1.46, "r²SCAN+rVV10": 1.47, "optB88-vdW": 1.43, "RPBE": 1.05}, {"member": "CoSi₂(110)", "note": "SiCl4* is taken as it lands from the gas, with no full bond from its Si to the slab. A form with one may be much lower, and may be the one in which it lands on another face.", "rev-vdW-DF2": 0.34, "r²SCAN+rVV10": 0.38, "optB88-vdW": 0.29, "RPBE": -0.32}, {"member": "CoSi₂(111)", "note": "SiCl4* is taken as it lands from the gas, with no full bond from its Si to the slab. A form with one may be much lower, and may be the one in which it lands on another face.", "rev-vdW-DF2": 0.29, "r²SCAN+rVV10": 0.92, "optB88-vdW": 0.35, "RPBE": -0.09}], "agreement": {"margin": 0.05, "all methods but RPBE": {"on_each_member's_sign": {"agree": 3, "disagree": 0}, "on_each_pair's_order": {"agree": 2, "disagree": 0, "too_close_to_tell": 1}}, "all methods": {"on_each_member's_sign": {"agree": 1, "disagree": 2}, "on_each_pair's_order": {"agree": 2, "disagree": 0, "too_close_to_tell": 1}}, "r²SCAN+rVV10 against rev-vdW-DF2": {"on_each_member's_sign": {"agree": 3, "disagree": 0}, "on_each_pair's_order": {"agree": 2, "disagree": 0, "too_close_to_tell": 1}, "mean_difference": 0.227, "mean_absolute_difference_as_percent_of_the_mean_size": 32.5, "mean_absolute_difference_in_changes_between_members_as_percent_of_their_mean_size": 53.0}, "optB88-vdW against rev-vdW-DF2": {"on_each_member's_sign": {"agree": 3, "disagree": 0}, "on_each_pair's_order": {"agree": 2, "disagree": 0, "too_close_to_tell": 1}, "mean_difference": -0.00667, "mean_absolute_difference_as_percent_of_the_mean_size": 6.7, "mean_absolute_difference_in_changes_between_members_as_percent_of_their_mean_size": 9.4}, "RPBE against rev-vdW-DF2": {"on_each_member's_sign": {"agree": 1, "disagree": 2}, "on_each_pair's_order": {"agree": 2, "disagree": 0, "too_close_to_tell": 1}, "mean_difference": -0.483, "mean_absolute_difference_as_percent_of_the_mean_size": 69.4, "mean_absolute_difference_in_changes_between_members_as_percent_of_their_mean_size": 23.9}}}, {"quantity": "the barrier, as the rise from the reactants to the highest of them, the top and the products, in eV", "methods_and_checks": ["Plane-wave PAW DFT. rev-vdW-DF2 made the structures and vibrations, from starts that learned potentials proposed, and r²SCAN+rVV10, optB88-vdW and RPBE are single points on those structures. optB88-vdW is close kin to rev-vdW-DF2, so their agreement shows little, and RPBE has no dispersion, so it binds large fragments too weakly. A star marks what is adsorbed. Each fragment is alone in its cell on a clean face, where a film that grows is crowded and rough. Energies are electronic, with no zero-point energy unless they say so. Against 15 barriers of small molecules on Ru, Rh, Ir and NiAl, derived from measurements (three are those of functionals that match molecular beams, one of them RPBE), the mean absolute error was 0.41 eV (46% of the mean size) in rev-vdW-DF2, 0.50 (55%) in r²SCAN+rVV10, 0.35 (39%) in optB88-vdW and 0.16 (18%) in RPBE. On average rev-vdW-DF2 put the 7 from the gas 0.56 eV (77%) too low, the 5 splittings on the surface 0.29 eV (31%) too low and the 3 recombinations 0.28 eV (22%) too high. In rev-vdW-DF2, 29 differences between them of over 0.2 eV (0.87 on average) were 58% off, and 86% had the right sign. So rev-vdW-DF2 missed our pass mark (0.2 eV and 25%, with differences under 50% off and 85% right in sign). RPBE met it. Trends between faces are barely tested. No measured case had a halogen, a precursor or a large ligand, or was on Mo or a silicide. In all 26 whole reactions that were checked against tabulated enthalpies (of metal halides, carbonyls and RuO₄), all four methods put the way from the gaseous precursor to the film too far uphill, by a mean 1.6 to 1.9 eV a molecule (47% to 57% of the mean size). Their spread doesn't show this error, and how it's shared among the steps is unknown."], "members": [{"member": "CoSi(100)", "note": "SiCl4* is taken as it lands from the gas, with no full bond from its Si to the slab. A form with one may be much lower, and may be the one in which it lands on another face. Co(tmeda)Cl2* has a moment, but r²SCAN+rVV10 would make the whole slab a magnet. So that method ran without spin, and its energy includes rev-vdW-DF2's change with spin, of -0.00 eV. On a rigid slab the saddle has no imaginary mode, so its lowest one is left out of the rates. The top has a moment, but r²SCAN+rVV10 would make the whole slab a magnet. So that method ran without spin, and its energy includes rev-vdW-DF2's change with spin, of -0.36 eV. ", "optB88-vdW": 1.95, "RPBE": 1.85}, {"member": "CoSi₂(110)", "note": "On the lowest proposed path DFT couldn't converge this step's saddle, so the barrier is only an estimate, which may be too high or too low. Further bonds part past its top. SiCl4* is taken as it lands from the gas, with no full bond from its Si to the slab. A form with one may be much lower, and may be the one in which it lands on another face. The minimum just before the top, with the reactants side by side, lies 0.34 eV below them apart, so the barrier from there is that much higher.", "rev-vdW-DF2": 0.34, "r²SCAN+rVV10": 0.38, "optB88-vdW": 0.29, "RPBE": 0.17}, {"member": "CoSi₂(111)", "note": "The Co–Cl distance is already 2.92 Å in the minimum before this saddle, which is past what counts as a bond. Further bonds part past its top. SiCl4* is taken as it lands from the gas, with no full bond from its Si to the slab. A form with one may be much lower, and may be the one in which it lands on another face. ", "rev-vdW-DF2": 0.51, "r²SCAN+rVV10": 0.92, "optB88-vdW": 0.47, "RPBE": 0.68}]}]}